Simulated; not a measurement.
{"material": "NaNbO₃/LaScO₃ on KNbO₃(001)", "family": "junctions of perovskite oxides", "design": {"substrate": "KNbO3", "face": "001", "first": "NaNbO3", "second": "LaScO3"}, "junction": "NaNbO₃/LaScO₃ on KNbO₃(001)", "structure": "perovskite", "substrate": "KNbO₃", "face": "(001)", "method": {"program": "dft", "version": "0.2.0 for most permittivities and relaxations of superlattices", "settings": "PAW at 520 eV. Each layer is relaxed in r²SCAN as a strained bulk crystal. Its band edges are those of a dielectric-dependent hybrid, which is PBE0 with its share of exact exchange set once to the inverse of the layer's electronic permittivity in r²SCAN. r²SCAN adds the shifts from a finer k-mesh and from spin–orbit coupling. The potentials at the atoms of an r²SCAN superlattice line up the two layers, whose middles are held while the interfaces relax, and the barriers are the mean of its two interfaces'."}, "check_against_measurements": {"summary": "The barrier for holes was compared with five measured junctions (Schafranek et al., 2011; Treske et al., 2015; Baniecki et al., 2017; Kim et al., 2019; Hoffmann et al., 2026), which are too few for a verdict. Two of the five are photoemission values that their authors think 0.3 and 0.4 eV too small, and two more junctions were left out since laboratories disagree. Its mean error was 0.58 eV in a value, more than the measured values' mean size of 0.34 eV, and 0.43 eV in a change between two junctions, which beats predicting no change (0.73 eV) only through one of the five. Two barriers calculated as 1.1 eV were measured as 0.16 and 0.30 eV, and one calculated as −0.54 eV as 0.15 eV. HSE06, which hadn't been chosen beforehand, did better on the same five, with 0.37 eV in a value and 0.16 eV in a change. The barrier for electrons did worse than predicting no change, with a mean error of 1.2 eV on six junctions, whose values were derived from valence offsets and gaps, or from tunnelling fits that their authors call underestimates (Kim et al., 2017 and 2019; Cho et al., 2021). Alloys and the gaps are unchecked.", "properties": {"barrier for holes": {"bar": "missed, with too few cases, an error in a change of 0.43 eV, against a bar of 0.35 and 0.73 for predicting no change, and an error in a value of 0.58 eV, against a bar of 0.17", "least_change_taken_as_resolved": "0.75 eV"}}, "failed": {"barrier for electrons": "an error in a change of 0.83 eV, against a bar of 0.13 and 0.27 for predicting no change"}}, "warnings": "An alloy is one small ordered cell, the interfaces are undoped, and the atoms don't vibrate. Whether a layer could be grown, or would relax its strain, separate or take another structure, is untested. Each bulk layer keeps a centre of inversion, so a ferroelectric is calculated unpolarised. The superlattice's free planes can polarise. In five junctions with a titanate, barring their moves in the plane changed the r²SCAN line-up by up to 0.05 eV. Relaxed in the DFT code's r²SCAN, eleven alloys' lattice constants lay from 0.1% below to 0.8% above the interpolated ones, so an alloy's strains can be out by that much. Two B cations in equal amounts are in rock-salt order, whose gap may be far from a random alloy's. The layers share an AO plane at one interface and a BO₂ plane at the other, and the barriers are the mean of the two. Those planes leave no charge even where the cations' valences differ, so any electron gas is left out.", "definitions": "The barrier for electrons is the second layer's conduction edge less the first's, and that for holes is the first's valence edge less the second's. Of the four methods, the last is the result, and the only one that the check against measurements speaks of. The substrate only sets the lattice in the plane. Strain is positive under tension, against a lattice that in an alloy is interpolated linearly between calculated ones.", "barriers_from_the_first_layer_into_the_second_eV": {"r²SCAN": {"electrons": 2.549, "holes": -0.204}, "HSE06": {"electrons": 2.972, "holes": -0.174}, "dielectric-dependent hybrid": {"electrons": 3.008, "holes": 0.034}, "that hybrid with spin–orbit coupling": {"electrons": 3.037, "holes": 0.027}}, "calculated_alignment": "between straddling and staggered, as one barrier is under 0.1 eV", "layers": [{"material": "NaNbO₃", "is_an_ordered_model_of_an_alloy": false, "strains_along_the_cell_vectors_in_the_plane_percent": [2.91, 2.91], "principal_strains_in_the_plane_percent": [2.91, 2.91], "strain_along_the_growth_percent": -0.61, "mean_bonds_A": {"Nb–O": 2.001}, "mean_B_O_B_angles_degrees": {"in the plane": 164.6, "across the plane": 157.0}, "electronic_permittivity_r2scan": 5.63, "share_of_exact_exchange": 0.178, "orbitals_of_the_edges_r2scan": {"valence": {"O 2p": 0.999}, "conduction": {"O 2p": 0.034, "Nb 4d": 0.963}}, "gap_eV": {"r²SCAN": 2.131, "HSE06": 3.014, "dielectric-dependent hybrid": 3.156, "that hybrid with spin–orbit coupling": 3.134}, "structure_before_relaxing_A": {"symbols": ["O", "O", "O", "O", "O", "O", "O", "O", "O", "O", "O", "O", "Nb", "Nb", "Nb", "Nb", "Na", "Na", "Na", "Na"], "cell": [[5.652, 0.0, 0.0], [0.0, 5.652, 0.0], [0.0, 0.0, 7.634319]], "positions": [[1.2717, 1.5543, -0.190855], [4.0977, 1.2717, 0.190855], [1.5543, 4.3803, -0.190855], [4.3803, 4.0977, 0.190855], [0.282605, 0.0, 1.90858], [2.543395, 2.826, 1.90858], [1.2717, 1.5543, 4.008014], [4.0977, 1.2717, 3.626305], [1.5543, 4.3803, 4.008014], [4.3803, 4.0977, 3.626305], [-0.282605, 0.0, 5.72574], [3.108605, 2.826, 5.72574], [0.0, 0.0, 0.0], [2.826, 2.826, 0.0], [0.0, 0.0, 3.81716], [2.826, 2.826, 3.81716], [2.826, 0.0, 1.90858], [0.0, 2.826, 1.90858], [2.826, 0.0, 5.72574], [0.0, 2.826, 5.72574]]}, "structure_after_relaxing_A": {"symbols": ["O", "O", "O", "O", "O", "O", "O", "O", "O", "O", "O", "O", "Nb", "Nb", "Nb", "Nb", "Na", "Na", "Na", "Na"], "cell": [[5.652, 0.0, 0.0], [0.0, 5.652, 0.0], [0.0, 0.0, 7.719881]], "positions": [[1.412996, 1.413005, 7.450257], [4.238996, 1.412995, 0.269624], [1.413004, 4.239005, 7.450257], [4.239004, 4.238995, 0.269624], [0.392198, -2.5e-05, 1.92997], [2.433802, 2.825975, 1.92997], [1.412996, 1.413005, 4.129565], [4.238996, 1.412995, 3.590316], [1.413004, 4.239005, 4.129565], [4.239004, 4.238995, 3.590316], [5.259802, 2.5e-05, 5.789911], [3.218198, 2.826025, 5.789911], [0.0, -0.0, -0.0], [2.826, 2.826, -0.0], [0.0, -0.0, 3.85994], [2.826, 2.826, 3.85994], [2.86954, 7.6e-05, 1.92997], [-0.04354, 2.826076, 1.92997], [2.78246, -7.6e-05, 5.789911], [0.04354, 2.825924, 5.789911]]}}, {"material": "LaScO₃", "is_an_ordered_model_of_an_alloy": false, "strains_along_the_cell_vectors_in_the_plane_percent": [-1.41, -1.41], "principal_strains_in_the_plane_percent": [-1.41, -1.41], "strain_along_the_growth_percent": 1.09, "mean_bonds_A": {"Sc–O": 2.091}, "mean_B_O_B_angles_degrees": {"in the plane": 148.7, "across the plane": 149.5}, "electronic_permittivity_r2scan": 4.65, "share_of_exact_exchange": 0.215, "orbitals_of_the_edges_r2scan": {"valence": {"O 2p": 0.959, "La 5p": 0.011, "La 5d": 0.019, "La 4f": 0.006}, "conduction": {"O 2p": 0.025, "Sc 3d": 0.631, "La 5d": 0.106, "La 4f": 0.237}}, "gap_eV": {"r²SCAN": 4.476, "HSE06": 5.811, "dielectric-dependent hybrid": 6.198, "that hybrid with spin–orbit coupling": 6.197}, "structure_before_relaxing_A": {"symbols": ["O", "O", "O", "O", "O", "O", "O", "O", "O", "O", "O", "O", "Sc", "Sc", "Sc", "Sc", "La", "La", "La", "La"], "cell": [[5.652, 0.0, 0.0], [0.0, 5.652, 0.0], [0.0, 0.0, 8.176511]], "positions": [[1.2717, 1.5543, -0.20443], [4.0977, 1.2717, 0.20443], [1.5543, 4.3803, -0.20443], [4.3803, 4.0977, 0.20443], [0.282576, 0.0, 2.044128], [2.543424, 2.826, 2.044128], [1.2717, 1.5543, 4.292686], [4.0977, 1.2717, 3.883826], [1.5543, 4.3803, 4.292686], [4.3803, 4.0977, 3.883826], [-0.282576, 0.0, 6.132384], [3.108576, 2.826, 6.132384], [0.0, 0.0, 0.0], [2.826, 2.826, 0.0], [0.0, 0.0, 4.088256], [2.826, 2.826, 4.088256], [2.826, 0.0, 2.044128], [0.0, 2.826, 2.044128], [2.826, 0.0, 6.132384], [0.0, 2.826, 6.132384]]}, "structure_after_relaxing_A": {"symbols": ["O", "O", "O", "O", "O", "O", "O", "O", "O", "O", "O", "O", "Sc", "Sc", "Sc", "Sc", "La", "La", "La", "La"], "cell": [[5.652, 0.0, 0.0], [0.0, 5.652, 0.0], [0.0, 0.0, 8.195259]], "positions": [[1.158103, 1.67205, 7.769536], [3.984103, 1.15395, 0.425723], [1.667897, 4.49805, 7.769536], [4.493897, 3.97995, 0.425723], [0.537649, 0.154077, 2.048815], [2.288351, 2.980077, 2.048815], [1.158103, 1.67205, 4.523353], [3.984103, 1.15395, 3.671907], [1.667897, 4.49805, 4.523353], [4.493897, 3.97995, 3.671907], [5.114351, -0.154077, 6.146444], [3.363649, 2.671923, 6.146444], [-0.0, 0.0, -0.0], [2.826, 2.826, -0.0], [0.0, 0.0, 4.09763], [2.826, 2.826, 4.09763], [2.88535, -0.21777, 2.048815], [-0.05935, 2.60823, 2.048815], [2.76665, 0.21777, 6.146444], [0.05935, 3.04377, 6.146444]]}}], "superlattice": {"thicknesses_A": {"LaScO₃": 22.5, "NaNbO₃": 25.1}, "atoms_held": [1, 3, 6, 8, 11, 14, 17, 20, 23, 26, 29, 31, 34, 36, 39, 42, 45, 48, 51, 53, 56, 59, 63, 66, 70, 73, 76, 79, 82, 85, 89, 92, 95, 98, 102, 105, 108, 111, 115, 118], "structure_before_relaxing_A": {"symbols": ["O", "O", "O", "O", "O", "O", "O", "O", "O", "O", "O", "O", "O", "O", "O", "O", "O", "O", "O", "O", "O", "O", "O", "O", "O", "O", "O", "O", "O", "O", "O", "O", "O", "Sc", "Sc", "Sc", "Sc", "Sc", "Sc", "Sc", "Sc", "Sc", "Sc", "Sc", "La", "La", "La", "La", "La", "La", "La", "La", "La", "La", "La", "O", "O", "O", "O", "O", "O", "O", "O", "O", "O", "O", "O", "O", "O", "O", "O", "O", "O", "O", "O", "O", "O", "O", "O", "O", "O", "O", "O", "O", "O", "O", "O", "O", "O", "O", "O", "O", "O", "O", "Nb", "Nb", "Nb", "Nb", "Nb", "Nb", "Nb", "Nb", "Nb", "Nb", "Nb", "Nb", "Nb", "Na", "Na", "Na", "Na", "Na", "Na", "Na", "Na", "Na", "Na", "Na", "Na", "Na"], "cell": [[5.652, 0.0, 0.0], [0.0, 5.652, 0.0], [0.0, 0.0, 47.626576]], "positions": [[1.158103, 1.67205, 47.200852], [1.158103, 1.67205, 7.769536], [1.158103, 1.67205, 15.964795], [3.984103, 1.15395, 8.620982], [3.984103, 1.15395, 16.816241], [1.667897, 4.49805, 47.200852], [1.667897, 4.49805, 7.769536], [1.667897, 4.49805, 15.964795], [4.493897, 3.97995, 8.620982], [4.493897, 3.97995, 16.816241], [0.537649, 0.154077, 2.048815], [0.537649, 0.154077, 10.244074], [0.537649, 0.154077, 18.439333], [2.288351, 2.980077, 2.048815], [2.288351, 2.980077, 10.244074], [2.288351, 2.980077, 18.439333], [1.158103, 1.67205, 4.523353], [1.158103, 1.67205, 12.718612], [1.158103, 1.67205, 20.913871], [3.984103, 1.15395, 3.671907], [3.984103, 1.15395, 11.867166], [3.984103, 1.15395, 20.062425], [1.667897, 4.49805, 4.523353], [1.667897, 4.49805, 12.718612], [1.667897, 4.49805, 20.913871], [4.493897, 3.97995, 3.671907], [4.493897, 3.97995, 11.867166], [4.493897, 3.97995, 20.062425], [5.114351, 5.497923, 6.146444], [5.114351, 5.497923, 14.341703], [3.363649, 2.671923, 6.146444], [3.363649, 2.671923, 14.341703], [3.363649, 2.671923, 22.536962], [-0.0, -0.0, -0.0], [-0.0, -0.0, 8.195259], [-0.0, -0.0, 16.390518], [2.826, 2.826, 8.195259], [2.826, 2.826, 16.390518], [-0.0, -0.0, 4.09763], [-0.0, -0.0, 12.292889], [-0.0, -0.0, 20.488148], [2.826, 2.826, 4.09763], [2.826, 2.826, 12.292889], [2.826, 2.826, 20.488148], [2.88535, 5.43423, 2.048815], [2.88535, 5.43423, 10.244074], [2.88535, 5.43423, 18.439333], [5.59265, 2.60823, 2.048815], [5.59265, 2.60823, 10.244074], [5.59265, 2.60823, 18.439333], [2.76665, 0.21777, 6.146444], [2.76665, 0.21777, 14.341703], [0.05935, 3.04377, 6.146444], [0.05935, 3.04377, 14.341703], [0.05935, 3.04377, 22.536962], [1.412996, 1.413005, 24.197309], [1.412996, 1.413005, 31.91719], [1.412996, 1.413005, 39.637071], [4.238996, 1.412995, 24.736557], [4.238996, 1.412995, 32.456438], [4.238996, 1.412995, 40.176319], [4.238996, 1.412995, 0.269624], [1.413004, 4.239005, 24.197309], [1.413004, 4.239005, 31.91719], [1.413004, 4.239005, 39.637071], [4.239004, 4.238995, 24.736557], [4.239004, 4.238995, 32.456438], [4.239004, 4.238995, 40.176319], [4.239004, 4.238995, 0.269624], [0.392198, 5.651975, 26.396903], [0.392198, 5.651975, 34.116784], [0.392198, 5.651975, 41.836665], [2.433802, 2.825975, 26.396903], [2.433802, 2.825975, 34.116784], [2.433802, 2.825975, 41.836665], [1.412996, 1.413005, 28.596498], [1.412996, 1.413005, 36.316379], [1.412996, 1.413005, 44.03626], [4.238996, 1.412995, 28.057249], [4.238996, 1.412995, 35.77713], [4.238996, 1.412995, 43.497011], [1.413004, 4.239005, 28.596498], [1.413004, 4.239005, 36.316379], [1.413004, 4.239005, 44.03626], [4.239004, 4.238995, 28.057249], [4.239004, 4.238995, 35.77713], [4.239004, 4.238995, 43.497011], [5.259802, 2.5e-05, 22.536963], [5.259802, 2.5e-05, 30.256844], [5.259802, 2.5e-05, 37.976725], [5.259802, 2.5e-05, 45.696606], [3.218198, 2.826025, 30.256844], [3.218198, 2.826025, 37.976725], [3.218198, 2.826025, 45.696606], [-0.0, -0.0, 24.466933], [-0.0, -0.0, 32.186814], [-0.0, -0.0, 39.906695], [2.826, 2.826, 24.466933], [2.826, 2.826, 32.186814], [2.826, 2.826, 39.906695], [2.826, 2.826, 0.0], [-0.0, -0.0, 28.326873], [-0.0, -0.0, 36.046754], [-0.0, -0.0, 43.766635], [2.826, 2.826, 28.326873], [2.826, 2.826, 36.046754], [2.826, 2.826, 43.766635], [2.86954, 7.6e-05, 26.396903], [2.86954, 7.6e-05, 34.116784], [2.86954, 7.6e-05, 41.836665], [5.60846, 2.826076, 26.396903], [5.60846, 2.826076, 34.116784], [5.60846, 2.826076, 41.836665], [2.78246, 5.651924, 22.536963], [2.78246, 5.651924, 30.256844], [2.78246, 5.651924, 37.976725], [2.78246, 5.651924, 45.696606], [0.04354, 2.825924, 30.256844], [0.04354, 2.825924, 37.976725], [0.04354, 2.825924, 45.696606]]}, "structure_after_relaxing_A": {"symbols": ["O", "O", "O", "O", "O", "O", "O", "O", "O", "O", "O", "O", "O", "O", "O", "O", "O", "O", "O", "O", "O", "O", "O", "O", "O", "O", "O", "O", "O", "O", "O", "O", "O", "Sc", "Sc", "Sc", "Sc", "Sc", "Sc", "Sc", "Sc", "Sc", "Sc", "Sc", "La", "La", "La", "La", "La", "La", "La", "La", "La", "La", "La", "O", "O", "O", "O", "O", "O", "O", "O", "O", "O", "O", "O", "O", "O", "O", "O", "O", "O", "O", "O", "O", "O", "O", "O", "O", "O", "O", "O", "O", "O", "O", "O", "O", "O", "O", "O", "O", "O", "O", "Nb", "Nb", "Nb", "Nb", "Nb", "Nb", "Nb", "Nb", "Nb", "Nb", "Nb", "Nb", "Nb", "Na", "Na", "Na", "Na", "Na", "Na", "Na", "Na", "Na", "Na", "Na", "Na", "Na"], "cell": [[5.652, 0.0, 0.0], [0.0, 5.652, 0.0], [0.0, 0.0, 47.626576]], "positions": [[1.237817, 1.750011, 47.453317], [1.158103, 1.67205, 7.769536], [1.153844, 1.669848, 15.97094], [3.984103, 1.15395, 8.620982], [3.978575, 1.147905, 16.821909], [1.744362, 4.505629, 47.475676], [1.667897, 4.49805, 7.769536], [1.660136, 4.490623, 15.950711], [4.493897, 3.97995, 8.620982], [4.48672, 3.981608, 16.828578], [0.487007, 0.166592, 2.051888], [0.537649, 0.154077, 10.244074], [0.533423, 0.119713, 18.445253], [2.344515, 2.966676, 2.02897], [2.288351, 2.980077, 10.244074], [2.304451, 2.979712, 18.446258], [1.148768, 1.704481, 4.502188], [1.158103, 1.67205, 12.718612], [1.073655, 1.722258, 20.801565], [3.978017, 1.176655, 3.688267], [3.984103, 1.15395, 11.867166], [4.01473, 1.182299, 20.014885], [1.678157, 4.529171, 4.488159], [1.667897, 4.49805, 12.718612], [1.595193, 4.426312, 20.920174], [4.496348, 3.997315, 3.692211], [4.493897, 3.97995, 11.867166], [4.489912, 3.959891, 20.17907], [5.116995, 5.507616, 6.146978], [5.114351, 5.497923, 14.341703], [3.358078, 2.683026, 6.145055], [3.363649, 2.671923, 14.341703], [3.254932, 2.608542, 22.619945], [0.017938, -0.019887, -0.01282], [0.0, 0.0, 8.195259], [-0.003195, -0.004156, 16.395295], [2.826, 2.826, 8.195259], [2.824075, 2.825851, 16.397257], [-0.012048, 0.022743, 4.097601], [0.0, 0.0, 12.292889], [0.025493, 0.002025, 20.478487], [2.836306, 2.84794, 4.10552], [2.826, 2.826, 12.292889], [2.787736, 2.795714, 20.480844], [2.85605, 5.484266, 2.045638], [2.88535, 5.43423, 10.244074], [2.889663, 5.436966, 18.469807], [5.596934, 2.650177, 2.056039], [5.59265, 2.60823, 10.244074], [5.583507, 2.605417, 18.463133], [2.766264, 0.225467, 6.145791], [2.76665, 0.21777, 14.341703], [0.057645, 3.052652, 6.148356], [0.05935, 3.04377, 14.341703], [0.056178, 3.065473, 22.3677], [1.192362, 1.547984, 24.195707], [1.412996, 1.413005, 31.91719], [1.286533, 1.514854, 39.635365], [4.085778, 1.204316, 24.831504], [4.238996, 1.412995, 32.456438], [4.094111, 1.290957, 40.17913], [4.040854, 1.36851, 0.476964], [1.566775, 4.300026, 24.149532], [1.413004, 4.239005, 31.91719], [1.509725, 4.348785, 39.620102], [4.422979, 3.984213, 24.717537], [4.239004, 4.238995, 32.456438], [4.336687, 4.097095, 40.182898], [4.367209, 4.095041, 0.500826], [0.394528, 5.510915, 26.417553], [0.392198, 5.651975, 34.116784], [0.367182, 5.687339, 41.822764], [2.436916, 2.733682, 26.417014], [2.433802, 2.825975, 34.116784], [2.399649, 2.874875, 41.828498], [1.563153, 1.236377, 28.589073], [1.412996, 1.413005, 36.316379], [1.573006, 1.269766, 44.01475], [4.434349, 1.568468, 28.05581], [4.238996, 1.412995, 35.77713], [4.336257, 1.535739, 43.44492], [1.268893, 4.064264, 28.614438], [1.413004, 4.239005, 36.316379], [1.261578, 4.08396, 44.060693], [4.048648, 4.397496, 28.064262], [4.239004, 4.238995, 35.77713], [4.112795, 4.338731, 43.485962], [5.203676, -0.112526, 22.625977], [5.264084, -0.019603, 30.252869], [5.259802, 2.5e-05, 37.976725], [5.226616, 0.115736, 45.616785], [3.217583, 2.795733, 30.254225], [3.218198, 2.826025, 37.976725], [3.249244, 2.863012, 45.693596], [-0.069195, 0.159604, 24.490548], [0.0, 0.0, 32.186814], [0.180044, -0.009158, 39.891967], [2.862783, 2.958619, 24.474191], [2.826, 2.826, 32.186814], [2.999936, 2.788814, 39.929186], [2.780989, 2.840039, -0.0651], [0.023714, 0.199616, 28.326852], [0.0, 0.0, 36.046754], [-0.029209, -0.229824, 43.800556], [2.801013, 3.030793, 28.33077], [2.826, 2.826, 36.046754], [2.840966, 2.614998, 43.709601], [2.78703, 0.273871, 26.5575], [2.86954, 7.6e-05, 34.116784], [2.893088, -0.163811, 41.787806], [5.676257, 3.084852, 26.527056], [5.60846, 2.826076, 34.116784], [5.704257, 2.642542, 41.77435], [2.766131, 5.846214, 22.379758], [2.824745, 5.753394, 30.32873], [2.78246, 5.651924, 37.976725], [2.832697, 5.428856, 45.546846], [-0.000478, 2.920787, 30.331951], [0.04354, 2.825924, 37.976725], [-0.006861, 2.527797, 45.535527]]}}, "run_times": ["r²SCAN relaxation of a strained layer in the DFT code, 4 runs (20 atoms): 34 to 52 s each on 16 vCPUs (AMD EPYC, Intel Xeon).", "r²SCAN bands and permittivity of a strained layer in the DFT code, 2 runs (20 atoms): 77 to 100 s each on 16 vCPUs (Intel Xeon).", "r²SCAN, HSE06, dielectric-dependent hybrid and spin–orbit levels of a strained layer in the DFT code, 2 runs (20 atoms): 115 to 157 s each on 16 vCPUs (AMD EPYC).", "r²SCAN relaxation of the superlattice (120 atoms): 429 s on 16 vCPUs (AMD EPYC)."]}